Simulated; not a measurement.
{"formula": "K4PtAs2", "space_group": "R-3m", "property": "lattice thermal conductivity", "of": {"temperature_K": 300}, "method": {"name": "the phonons' Boltzmann equation with three-phonon, four-phonon and isotope scattering but none by spins, and wave-like tunnelling between branches, on forces from r²SCAN+rVV10", "program": "The DFT code, phono3py 4.13 and FourPhonon 1.3, with our own scripts for the force constants", "known_error": "In our test of r²SCAN near 300 K on 7 crystals with such strongly damped phonons, it was typically a factor of 1.4 from the measured value, and mostly too low. None of those was a metal or a magnet, or held hydrogen."}, "notes": ["The crystal is taken as perfectly ordered, and any mixing of its elements on one kind of site, as in a solid solution, would usually lower the conductivity, and greatly if their masses differ widely.", "The conductivity is a mean over directions, for the perfect lattice as it is at 0 K, whether or not that survives to this temperature.", "The strongest bonds set the cubic forces' share, which says little of a loosely held atom.", "The carriers' medians are weighted by the heat that each mode carries, and that of the free path needn't be the product of the other two. These medians follow whichever modes still carry the heat, so more scattering can raise them.", "Branches are counted from the lowest at each wavevector.", "The phonons' mesh has 1,521 wavevectors, and a listed mode's share of the heat is that of all its equivalent wavevectors together. The modes nearest Γ also stand for the longer waves that the mesh misses, so their shares, and those of the lowest frequencies, depend on the mesh.", "Tunnelling between branches is in the conductivity, and is left out of the shares of the heat and of the medians.", "An element's sites are numbered in the order in which the structure lists them.", "The heat capacity and the diffusivity too are the vibrations' alone.", "Wavevectors q are in the reciprocal axes of the conventional cell.", "The values leave out spin–orbit coupling.", "The remaining notes are on the crystal's structure and ground state.", "The ground state's two gaps alone don't show whether spin–orbit coupling has inverted the bands.", "Without a U, the gap in r²SCAN+rVV10 of a compound with moments on an open d shell can be several times too narrow.", "With spin–orbit coupling a gap in r²SCAN+rVV10 is usually too narrow, unless the bands are inverted, so it needn't be nearer the real one than the gap without.", "The magnetic orders were compared without spin–orbit coupling, which is strong on Pt, and can change which is lowest.", "r²SCAN+rVV10 can choose the wrong magnetic order, or give one to a crystal that really has none."], "caution": "Some of these results are doubtful; see the notes after them.", "values": {"conductivity_W_per_m_K": 0.93, "conductivity_by_axis_W_per_m_K": {"a": 0.98, "b": 0.98, "c": 0.82}, "isotopically_pure_conductivity_W_per_m_K": 0.93, "conductivity_in_100_nm_grains_W_per_m_K": 0.74, "conductivity_by_axis_within_one_100_nm_grain_W_per_m_K": {"a": 0.77, "b": 0.77, "c": 0.66}, "frequency_below_which_heat_is_carried_in_100_nm_grains_cm-1": {"50%": 32, "90%": 77}, "percent_of_heat_by_the_lowest_three_branches_in_100_nm_grains": 74, "lattice_thermal_diffusivity_mm2_per_s": 0.8, "isochoric_heat_capacity_MJ_per_m3_K": 1.15, "heat_carriers": {"median_free_path_nm": 16, "median_speed_km_per_s": 1.6, "median_lifetime_ps": 8.7, "percent_of_heat_capacity_that_carries_half_the_heat": 1.2}, "frequency_below_which_heat_is_carried_cm-1": {"50%": 28, "90%": 69}, "percent_of_heat_by_frequency_cm-1": {"0 to 10": 8, "10 to 20": 29, "20 to 30": 19, "30 to 40": 15, "40 to 50": 11, "50 to 60": 5, "60 to 70": 3, "70 to 80": 2, "80 to 90": 1, "90 to 100": 2, "over 100": 5}, "percent_of_heat_by_branch": {"1": 24, "2": 27, "3": 29, "4": 6, "5": 3, "6": 1, "7 to 21": 11}, "modes_that_carry_the_most_heat": [{"branch": 3, "at": "q = (1/13, 0, 0)", "equivalent_wavevectors": 6, "frequency_cm-1": 17, "speed_km_per_s": 3.1, "lifetime_ps": 37, "percent_of_heat": 5.6}, {"branch": 2, "at": "q = (1/13, 0, 0)", "equivalent_wavevectors": 6, "frequency_cm-1": 9, "speed_km_per_s": 1.7, "lifetime_ps": 72, "percent_of_heat": 3.2}, {"branch": 3, "at": "q = (0, 0, 1/3)", "equivalent_wavevectors": 2, "frequency_cm-1": 14, "speed_km_per_s": 3.3, "lifetime_ps": 54, "percent_of_heat": 2.3}, {"branch": 3, "at": "q = (0, 1/13, 1/3)", "equivalent_wavevectors": 6, "frequency_cm-1": 18, "speed_km_per_s": 2.7, "lifetime_ps": 25, "percent_of_heat": 2.3}, {"branch": 3, "at": "q = (1/13, 0, 1/3)", "equivalent_wavevectors": 6, "frequency_cm-1": 19, "speed_km_per_s": 2.8, "lifetime_ps": 22, "percent_of_heat": 2.1}, {"branch": 3, "at": "q = (1/13, 1/13, 1/3)", "equivalent_wavevectors": 12, "frequency_cm-1": 29, "speed_km_per_s": 2.8, "lifetime_ps": 12, "percent_of_heat": 1.9}, {"branch": 1, "at": "q = (1/13, 0, 0)", "equivalent_wavevectors": 6, "frequency_cm-1": 7, "speed_km_per_s": 1.2, "lifetime_ps": 78, "percent_of_heat": 1.9}, {"branch": 2, "at": "q = (1/13, 0, 1/3)", "equivalent_wavevectors": 6, "frequency_cm-1": 13, "speed_km_per_s": 2.0, "lifetime_ps": 35, "percent_of_heat": 1.8}], "heat_capacity_weighted_anharmonic_linewidth_percent_of_frequency": 4.5, "cubic_forces_at_classical_thermal_displacements_percent_of_harmonic": 28, "four_phonon_percent_of_heat_carrying_phonons_scattering": 13, "tunnelling_percent_of_conductivity": 10}, "structure": {"cell": {"a": 5.59, "c": 27.11}, "sites": [["K", "6c", 0, 0, 0.2101], ["K", "6c", 0, 0, 0.371], ["Pt", "3a", 0, 0, 0], ["As", "6c", 0, 0, 0.0863]], "relaxed_in": "r²SCAN+rVV10", "starting_structure": "a calculated one from the Alexandria database"}, "ground_state": {"method": "r²SCAN+rVV10", "program": "dft", "energy_above_hull_meV_per_atom": 24, "magnetic_order": "antiferromagnetic"}, "notes_on_the_results": {"notes": ["The force constants were fitted to the forces in 56 randomly displaced supercells, without the long-range forces of Born charges, which couldn't be calculated.", "The forces are those of the antiferromagnetic state that was calculated, at 0 K. Its spins then have less symmetry than the crystal, so the fit averages the force constants over their domains, and misses the harmonic forces by 1.3%. Heat that the spins carry is left out, and so is their scattering of phonons. That scattering would lower the lattice's part, above all where the spins are disordered. In our test at 300 K, MnF₂, MnO and MnTe, and NiO and Fe₂O₃ with a U, came out at 0.7 to 1.4 times their measured conductivities, but Cr₂O₃ at 3.4 times.", "The conductivity would be 15% higher without four-phonon scattering, and 1% lower in the relaxation-time approximation.", "Our own correction for the longest sound waves, which phono3py's mesh samples poorly, gives 10% of the conductivity.", "The grains' walls are taken to scatter every phonon. The conductivity in grains includes 0.10 W/(m K) of tunnelling, which was calculated again with the walls' scattering added to the modes' widths. The values by axis within one grain include tunnelling.", "Tunnelling isn't calculated again for the mean values without four-phonon scattering and with one isotope of each element, but is held at 0.10 W/(m K).", "By the fitted force constants, the lowest optical mode at Γ is 46 cm⁻¹, moving the atoms mostly perpendicular to c, with 69% of its kinetic energy on As and 31% on K (23% on K1); and the lowest mode of the waves that double the cell, at q = (0, 0, 3/2), is 22 cm⁻¹, moving the atoms mostly perpendicular to c, with 56% of its kinetic energy on Pt, 23% on K (17% on K2) and 21% on As. Under 40 cm⁻¹ the fit can be off by tens of cm⁻¹, and can hide a weak instability. A mode can be low because its atoms are heavy, so these shares needn't show which atom is held most loosely.", "At 300 K its phonons are strongly damped. Heat then also shifts their frequencies, which is left out, and can change the value by a third or more.", "A separate calculation of its harmonic spectrum, by frozen waves, found no imaginary mode at its own wavevectors.", "The remaining notes are on the crystal's structure and ground state.", "A non-collinear magnetic order, of which none was calculated, is likely to be lower."]}, "run_times": {"this_property": ["Drawing of randomly displaced supercells: 1 s on 4 vCPUs (AMD EPYC).", "r²SCAN+rVV10 single point, 60 runs (spin-polarised): from 58 s (42 atoms, 20 k-points) to 5.5 min (70 atoms, 18 k-points) on 16 vCPUs, summing to 2.4 h.", "PBEsol+U single point, 6 runs (14 atoms, spin-polarised): from 9 s (12 k-points, light settings) to 52 s (16 k-points) on 4 vCPUs (Intel Xeon), summing to 2.0 min.", "PBEsol+U single point (14 atoms, 200 k-points, spin-polarised): 25 s on 16 vCPUs (Intel Xeon).", "PBEsol+U search for the lowest filling of the orbitals, 2 runs (14 atoms, 9 k-points, spin-polarised, light settings): 11 to 22 s each on 4 vCPUs (Intel Xeon).", "PBEsol+U relaxation (14 atoms, 80 k-points, spin-polarised, 5 steps): 25 s on 16 vCPUs (Intel Xeon).", "PBEsol+U single point with band energies, 2 runs (14 atoms, 200 k-points, spin-polarised): 51 s (bands at 39 k-points) and 52 s (bands at 163 k-points) on 16 vCPUs (Intel Xeon).", "phono3py and FourPhonon, phonon Boltzmann transport with three-phonon scattering and randomly sampled four-phonon processes, after a fit of force constants to given forces (7 atoms, 1,521 three-phonon q-points): 5.7 min on 16 vCPUs (Intel Xeon).", "Together these used 41 vCPU-hours."]}}